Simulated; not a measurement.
{"formula": "CdCr2O4", "space_group": "Fd-3m", "property": "the electronic and static permittivities, Born charges and optical vibrations at Γ", "method": {"name": "the dielectric response, starting from the crystal as relaxed in revPBE", "program": "our DFT code", "run_in": "revPBE", "as_run": ["Our DFT code calculated the response to a field and the vibrations at Γ by perturbation theory in revPBE, for the relaxed crystal, in its magnetic order and averaged over that order's domains."], "by_quantity": ["birefringence: revPBE, of the electrons alone, at long wavelengths; in size", "refractive index: revPBE, of the electrons alone, at long wavelengths"], "in_general": "Perturbation theory gives the electronic permittivity and, except in most magnets, the Born charges. Where it can't take the ground state's functional, another stands in. Harmonic vibrations give the ions' part. Against measurements, r²SCAN's electronic permittivity was typically 5% off (HSE06's 2%), at worst 31% high or 66% low, and the top frequency 3%. Across 120 crystals, r²SCAN's static permittivity was typically 4% off below 20, and 21% above. Our DFT code gives the electrons' response and force constants. A repeat uses VASP. Our own scripts take slopes where runs give only forces or Berry phases, impose symmetry and sum rules, find the modes, and apply Gonze and Lee's formulas."}, "notes": ["Our DFT code calculated the response to a field and the vibrations at Γ by perturbation theory in revPBE, for the relaxed crystal, in its magnetic order and averaged over that order's domains."], "structure": {"origin_choice": 2, "cell": {"a": 8.737}, "sites": [["Cd", "8a", 0.125, 0.125, 0.125], ["Cr", "16d", 0.5, 0.5, 0.5], ["O", "32e", 0.2689, 0.2689, 0.2689]], "relaxed_in": "revPBE", "starting_structure": "a measured one from the Crystallography Open Database"}, "values": {"electronic_permittivity": 6.04, "static_permittivity": 12.3, "refractive_index": 2.457, "birefringence": 0, "lowest_optical_vibration_at_Γ_in_cm⁻¹": 122, "highest_vibration_at_Γ_without_the_longitudinal_shift_in_cm⁻¹": 630, "highest_vibration_at_Γ_with_the_longitudinal_shift_in_cm⁻¹": 630}, "notes_on_the_results": {"notes": ["Electronic permittivity ε∞, with the ions held: 6.04. Well below the gap and above the vibrations, the mean gives a refractive index of 2.457.", "Born charges in e, as means over directions: Cd +2.43, Cr +3.04 (principal values +2.21, +2.21 and +4.70), O −2.13.", "Static permittivity, with the ions free and the cell held: 12.3. Of the 6.31 that the ions add to the mean, 4.02 comes from the vibration at 412 cm⁻¹ (kinetic energy 67% O and 33% Cr), 0.90 from that at 135 cm⁻¹ (51% Cd, 33% Cr and 16% O) and 0.87 from that at 321 cm⁻¹ (82% Cr). The polar vibrations' mean frequency, weighted by what each adds and taken over inverse squares, is 275 cm⁻¹.", "Optical vibrations at Γ, without the longitudinal shift, in cm⁻¹: 122 (×3), 135* (×3), 192 (×3), 263 (×2), 321* (×3), 365 (×3), 371 (×3), 400 (×2), 405, 412* (×3), 414 (×2), 445 (×3), 540 (×3), 544* (×3), 602, 630. Those marked * are infrared-active. The lowest one's kinetic energy is 97% Cd, and the highest one's 100% O. With the field that a long polar wave brings, the polar vibrations reach 606 cm⁻¹ at most, so the highest frequency is still the 630 of one that isn't polar."]}, "run_times": {"this_calculation": ["Our DFT code, revPBE DFPT Γ-point phonons, permittivity and Born charges with their ground state (28 atoms, 75 k-points, 144-point k-mesh for the field's response in a reduced basis, spin-polarised): 47 min on 16 vCPUs (Intel Xeon)."]}}